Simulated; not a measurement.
{"formula": "C19H14Cl2O3", "space_group": "P2_1", "property": "effective masses", "method": {"name": "r²SCAN+rVV10 without spin–orbit coupling or phonons, as the bare bands' conductivity masses, averaged over each edge's carriers at 300 K", "program": "The DFT code and BoltzTraP2 26.3.1"}, "notes": ["A carrier's mass is the harmonic mean over directions.", "The distance to the next band is the least at one k-point, among the states within 0.1 eV of the edge.", "A density-of-states mass gives the effective density of states at 300 K, and can lie under the conductivity mass where a band isn't parabolic.", "Values are capped at 50 mₑ. A heavier mass is only rough, and the interpolation's noise can make it far too light.", "Coordinates of k are in the reciprocal axes of the conventional cell.", "The remaining notes are on the crystal's structure and ground state.", "In a crystal of molecules, the gap in r²SCAN+rVV10 was typically 35 to 45% narrower than by G₀W₀ in our tests."], "caution": "Some of these results are doubtful; see the notes after them.", "structure": {"cell": {"a": 8.017, "b": 5.527, "c": 17.986, "beta": 92.46}, "sites": [["C", "2a", 0.0054, -0.004, 0.1736], ["C", "2a", 0.0358, 0.9421, 0.2529], ["C", "2a", 0.1397, 0.6127, 0.8348], ["C", "2a", 0.1387, 0.1573, 0.4472], ["C", "2a", 0.1812, 0.3592, 0.4055], ["C", "2a", 0.1957, 0.1385, 0.5208], ["C", "2a", 0.2157, 0.6382, 0.7613], ["C", "2a", 0.2667, 0.3749, 0.0941], ["C", "2a", 0.2809, 0.5404, 0.4376], ["C", "2a", 0.2946, 0.3213, 0.5538], ["C", "2a", 0.2936, 0.4592, 0.1664], ["C", "2a", 0.3373, 0.5227, 0.5115], ["C", "2a", 0.3492, 0.2916, 0.633], ["C", "2a", 0.353, 0.1718, 0.0708], ["C", "2a", 0.3853, 0.5081, 0.756], ["C", "2a", 0.4047, 0.3416, 0.2152], ["C", "2a", 0.4338, 0.5, 0.6746], ["C", "2a", 0.4621, 0.052, 0.1203], ["C", "2a", 0.4891, 0.1351, 0.1929], ["H", "2a", 0.0903, 0.945, 0.1314], ["H", "2a", 0.0611, 0.0163, 0.4222], ["H", "2a", 0.1349, 0.3777, 0.3483], ["H", "2a", 0.1629, -0.0162, 0.5541], ["H", "2a", 0.1984, 0.6778, 0.8863], ["H", "2a", 0.2309, 0.8273, 0.7444], ["H", "2a", 0.2272, 0.6162, 0.1854], ["H", "2a", 0.3107, 0.6981, 0.405], ["H", "2a", 0.3701, 0.3219, 0.7753], ["H", "2a", 0.4076, 0.6731, 0.6476], ["H", "2a", 0.4148, 0.6658, 0.5355], ["H", "2a", 0.425, 0.4129, 0.271], ["H", "2a", 0.4312, 0.9684, 0.3271], ["H", "2a", 0.4734, 0.3929, 0.8988], ["O", "2a", 0.0955, 0.5299, 0.7096], ["O", "2a", 0.1517, 0.84, 0.2847], ["O", "2a", 0.3299, 0.0981, 0.6646], ["Cl", "2a", 0.121, 0.5184, 0.0361], ["Cl", "2a", 0.327, 0.0651, 0.9807]], "relaxed_in": "r²SCAN+rVV10", "starting_structure": "a measured one from the Crystallography Open Database"}, "values": {"electron_mass_mₑ": 6.4, "electron_masses_by_direction_mₑ": {"along b": 2.7, "along a": 9.8, "normal to the ab plane": "over 50"}, "electron_density_of_states_mass_mₑ": 7.3, "effective_density_of_conduction_states_at_300_K_per_cm3": 4.9e+20, "conduction_bottom_at": "zone-boundary point k = (0.5, 0.5, −0.5)", "distance_to_the_next_conduction_band_eV": 0.0, "hole_mass_mₑ": "over 50", "hole_masses_by_direction_mₑ": {"along b": 22, "at 3° from the normal to the ab plane": "over 50", "at 3° from a": "over 50"}, "hole_density_of_states_mass_mₑ": 16, "effective_density_of_valence_states_at_300_K_per_cm3": 1.7e+21, "valence_top_at": "Γ", "distance_to_the_next_valence_band_eV": 0.0}, "ground_state": {"method": "r²SCAN+rVV10", "program": "dft", "energy_above_hull_meV_per_atom": 235, "magnetic_order": "none"}, "notes_on_the_results": {"notes": ["Electrons, whose edge lies at the zone-boundary point k = (0.5, 0.5, −0.5): 2.72 mₑ along b, 9.84 along a and over 550 normal to the ab plane, with a harmonic mean of 6.37. Their density-of-states mass, with all bands and valleys, is 7.28 mₑ. Two bands meet at the edge, to within 5 meV.", "Holes, whose edge lies at Γ: 21.6 mₑ along b, 130 at 3° from the normal to the ab plane and 180 at 3° from a, with a harmonic mean of 50. Their density-of-states mass, with all bands and valleys, is 16.4 mₑ. At the edge's own wavevector, the next band lies 0.02 eV lower. Among the states within 0.1 eV of the edge, that vertical distance falls to zero.", "HSE06 puts the valence top at zone-boundary point k = (0.5, 0.5, −0.5), so the holes' masses may differ from these."], "on_the_method": {"known_error": "We have no test on crystals of molecules or on bands as narrow as its electrons' and holes', whose masses depend strongly on the functional, and whose real carriers often hop as small polarons."}}, "run_times": {"this_property": ["r²SCAN+rVV10 single point with band energies, 6 runs (76 atoms, 12 k-points): from 20 s (bands at 1 k-point) to 4.2 min (bands at 320 k-points) on 16 vCPUs (Intel Xeon), summing to 14 min.", "BoltzTraP2, band interpolation and Boltzmann transport (76 atoms, 12 bands, 195 irreducible k-points): 4 s on 4 vCPUs (AMD EPYC).", "Together these used 3.8 vCPU-hours."]}}